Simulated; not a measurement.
{"formula": "In4Sn3O12", "space_group": "P1", "property": "point defect", "of": {"defect": "Al on Sn's site", "site": ["Sn", "1a", 0.3968, 0.6902, 0.8627]}, "method": {"name": "r²SCAN supercell at one k-point, searched from several starting structures in PBEsol, relaxed in VASP, given its energies by single points in our DFT code, corrected for its size, and set against HSE06's band edges", "program": "VASP 6.6.1 for the supercells' structures, with our DFT code for their energies, our DFT code for the band edges and the permittivity, and pydefect 0.10.1 for the correction", "known_error": "Twenty-four acceptors' levels were 0.26 eV from measured ones on average, and mostly too deep, and localised holes were up to 0.8 eV too deep; formation energies were 0.5 eV off for Schottky and Frenkel pairs, nearly all in halides, and a like calculation of neutral oxygen vacancies was 0.8 eV off. All those tests but the oxygen vacancies' had VASP's energies for the supercells, and not our DFT code's. The cells weren't relaxed again in our DFT code, which would usually change the energies only slightly. A capture's relaxation and emission peak are more sensitive to that."}, "notes": ["The remaining notes are on the crystal's structure and ground state.", "The gap of an oxide of Zn, Cd, In or tetravalent Sn in r²SCAN is often half the real one."], "caution": "Some of these results are doubtful; see the notes after them.", "values": {"host_band_gap_eV": 2.75, "stable_charges": null, "transition_levels": [{"charges": "+3/+2", "above_valence_band_eV": null, "below_conduction_band_eV": null}, {"charges": "+2/+1", "above_valence_band_eV": null, "below_conduction_band_eV": null}, {"charges": "+1/0", "above_valence_band_eV": null, "below_conduction_band_eV": null}, {"charges": "0/-1", "above_valence_band_eV": null, "below_conduction_band_eV": null}], "formation_energy_with_fermi_level_at_valence_band_top_eV": {"+3": null, "+2": null, "+1": null, "0": 2.11, "-1": 3.48}, "formation_energy_with_fermi_level_in_mid_gap_eV": null, "growth_for_these_energies": {"favours_the_defect": "most", "chemical_potentials_from_elements_at_0_K_eV": {"Al": -6.62, "Sn": -3.41}, "in_equilibrium_with": ["the phases into which the crystal would decompose, in its place", "O₂ gas at 1000 K and 1 bar", "solid In₂O₃ from the Materials Project", "solid Al₂O₃ from the Materials Project"]}, "unpaired_electrons": {"+3": null, "+2": null, "+1": null, "0": 1, "-1": 0}, "capture_of_a_carrier": {"charge_before": 0, "captures": "electron", "zero_phonon_line_eV": 1.38, "relaxation_energy_eV": 0.99, "mean_phonon_energy_meV": 53, "huang_rhys_factor": 18.7, "classical_barrier_to_nonradiative_capture_eV": 0.04, "emission_peak_if_radiative_eV": null, "emission_width_at_300_K_eV": null}}, "structure": {"cell": {"a": 6.184, "b": 6.242, "c": 6.273, "alpha": 99.47, "beta": 99.46, "gamma": 99.46}, "sites": [["In", "1a", 0, 0, 0], ["In", "1a", 0.0924, 0.5525, 0.2547], ["In", "1a", 0.5343, 0.2897, 0.18], ["In", "1a", 0.7058, 0.8153, 0.4666], ["Sn", "1a", 0.2558, 0.0831, 0.5444], ["Sn", "1a", 0.3968, 0.6902, 0.8627], ["Sn", "1a", 0.7922, 0.3746, 0.7243], ["O", "1a", 0.0781, 0.5859, 0.9063], ["O", "1a", 0.2159, 0.2647, 0.294], ["O", "1a", 0.3022, 0.7595, 0.5544], ["O", "1a", 0.3403, 0.0032, 0.9568], ["O", "1a", 0.4521, 0.373, 0.7511], ["O", "1a", 0.478, 0.6252, 0.1739], ["O", "1a", 0.574, 0.105, 0.4609], ["O", "1a", 0.7147, 0.7684, 0.8058], ["O", "1a", 0.8106, 0.2736, 0.0248], ["O", "1a", 0.8144, 0.4975, 0.4479], ["O", "1a", 0.9856, 0.1179, 0.6822], ["O", "1a", 0.9841, 0.8667, 0.2874]], "relaxed_in": "r²SCAN", "starting_structure": "a calculated one from the Materials Project"}, "ground_state": {"method": "r²SCAN", "program": "our DFT code", "energy_above_hull_meV_per_atom": 40, "magnetic_order": "none"}, "notes_on_the_results": {"notes": ["Charges from +3 to −1 were calculated, in a supercell of 76 atoms whose images lie 9.5 Å apart. There, at one mean-value k-point, away from Γ, VASP relaxed 16 defect structures with PBEsol, and then, with r²SCAN, the best at each charge that the defect held. A relaxation stops, often at its first step in the second functional, once it is predicted to gain under 4 meV more in the first or 8 meV in the second, and that gain is counted. One that runs out of steps may have up to 50 meV left. The size correction (after Kumagai and Oba) uses a static permittivity of 15.9 to 19.7 by axis. Of three sites it is on the one that is lowest at a charge of −1, by 0.37 and 0.38 eV in PBEsol. Its other charges were started only there, and on another site its levels may differ.", "Aligned by the mean electrostatic potential, HSE06's valence-band top lies 0.78 eV below r²SCAN's, and its conduction-band bottom 0.17 eV above r²SCAN's, whose gap is 1.80 eV with the supercell's settings. These values leave out spin–orbit coupling, which hardly changes the ground state's gap. Unless it is said below, a deep level stays put while those edges move, so its depth changes by that edge's shift.", "The formation energies and levels are from single points in our DFT code with r²SCAN, at the same k-point, on the structures that VASP relaxed: the perfect cell's and the defect's at charges of +3, +2, +1, 0 and −1, and also as the trapped hole distorts it. The elements' energies are our DFT code's too, as the chemical potentials are. The structures, the spins, the orbitals that decide which states count and the relaxation that follows a capture are VASP's. So are r²SCAN's own gap and band edges above, and the energy by which the perfect crystal traps a carrier, which therefore compares only roughly with the energies here.", "The level (+1/0) isn't settled, since if the localised hole comes out too deep, it comes out too near the valence band. At the level (0/−1) the hole is localised on a single O (one with 1 Al and 2 In neighbours). Its energy is taken from the orbital that it empties, in the distorted cell with that orbital filled, since r²SCAN would spread it out, and moves with the valence-band top from r²SCAN to HSE06.", "At a charge of −1, it has 6 O at 1.92 to 1.98 Å, where Sn had 6 O at 2.05 to 2.09 Å. At a charge of +1, it has 6 O at 1.80 to 2.03 Å, where Sn had 6 O at 2.05 to 2.09 Å, and lies 0.3 Å off the site, and one O atom has moved 1.2 Å off its site. At a charge of +2, with one unpaired electron and 84% of the atoms' spin on two O, it has 6 O at 1.76 to 2.19 Å, where Sn had 6 O at 2.05 to 2.09 Å, and lies 0.4 Å off the site, and one O atom has moved 1.4 Å off its site. At a charge of +3, it has 6 O at 1.73 to 2.25 Å, where Sn had 6 O at 2.05 to 2.09 Å, and lies 0.5 Å off the site, and one O atom has moved 1.5 Å off its site. At a charge of 0 the defect has the localised hole. 71% of its orbital is on one O, with 12% on another O nearby. The first O's bond to Al, of 1.94 Å, hardly changes, and its 2 bonds to In, of 2.13 to 2.17 Å, lengthen by between 0.08 and 0.11 Å. The O moves 0.23 Å relative to those neighbours.", "These energies put the crystal 40 meV per atom above its competing phases of other formulas, so it is taken as level with them, which narrows the chemical potentials' range or fixes them.", "At a charge of 0 the defect can capture an electron from the conduction-band bottom, which frees 1.38 eV. The atoms then move, by 2.9 amu^½ Å in mass-weighted distance, and give 0.99 eV to phonons, so the emission peaks at 0.39 eV. Of that relaxation, 0.30 eV is the correction for the cell's size, mostly for the ions' polarisation beyond it. The motion and its forces are only those within the cell. By the forces that set off that motion, the phonons' mean energy is 53 meV, and so the Huang–Rhys factor is 19. That makes the band 0.54 eV wide at half its height in the cold, and 0.61 eV at 300 K. The two states' parabolas cross 0.04 eV up, which is the classical barrier to capture without light. Any error in HSE06's gap passes into these energies. Stiff modes rule the phonons' mean energy, so the Huang–Rhys factor is a lower bound. By these energies so much of what the capture frees goes to phonons that it would hardly give light, so its peak and width are only for information. In our tests in GaN, this method's emission peaks were 0.15 to 0.9 eV too low.", "By this method a hole also traps itself in the perfect crystal, by 0.64 eV, so no more than the rest of its depth binds it to the defect.", "O₂ is taken as no richer than at 1000 K and 1 bar, and all else is at 0 K. With the Fermi level near enough to the valence-band top its energy is below zero, so it would form until it had pushed the Fermi level back.", "By this method, the last hole at a charge of +3 is bound hardly more deeply, if at all, than one that traps itself in the perfect crystal, which gains 0.64 eV with its self-interaction avoided. So it may belong or pass to the host, and that charge may not be stable. The charge 0 is stable by only 0.04 eV, which is within this method's error, so it may not be stable at all. This Al has no valence electron left to give once the defect's charge is −1, so at +1 and +3 the further holes are on the host's atoms, some of which may have formed a new bond. Only the nearest neighbours are listed, so longer bonds may be left out. HSE06 often makes so wide a gap too narrow, by a few tenths of an eV or, in the widest, by over 2 eV, so levels may lie further from one edge or both than is given, and one just inside the true gap may be missed. The edges' error also passes into the formation energies of charged states, and of those with a shallow or localised carrier.", "Another form of this crystal is 1 meV per atom lower, so this one may be unstable to a distortion that this supercell can't hold.", "With two or more holes, this defect may have a lower structure than the search found, since two O atoms can then bond, and not every pair was tried. So the values that this is likeliest to change aren't given, and the others are for the structures that were found."]}, "run_times": {"this_property": ["Our DFT code, r²SCAN single point, 8 runs: from 17 s (19 atoms, 48 k-points) to 89 s (76 atoms, 1 k-point, spin-polarised) on 4 vCPUs, summing to 6.1 min.", "Our DFT code, HSE06 single point with band energies (19 atoms, 48 k-points, bands at 1 k-point): 2.6 min on 16 vCPUs (AMD EPYC).", "Our DFT code, r²SCAN single point with band energies (19 atoms, 100 k-points, bands at 4 k-points): 13 s on 16 vCPUs (AMD EPYC).", "Our DFT code, r²SCAN single point with band energies (19 atoms, 100 k-points, bands at 14 k-points): 98 s on 4 vCPUs (Intel Xeon).", "Our DFT code, r²SCAN DFPT Γ-point phonons, permittivity and Born charges with their ground state (19 atoms, 75 k-points, further k-points of its own for the field's response): 5.1 min on 16 vCPUs (AMD EPYC).", "pydefect, finite-size charge corrections, 26 runs: 2 to 5 s each on 4 vCPUs, summing to 60 s.", "Its runs, timed or not, include those on the perfect crystal, and any on an element, but not those behind its hull of competing phases."]}}